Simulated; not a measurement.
{"formula": "ScCo3Ru3P4", "space_group": "P-6m2", "property": "magnetic ground state among collinear orders", "method": {"name": "r²SCAN", "program": "dft", "known_error": "On metals of V to Ni other than oxides and halides in our tests, it told rightly whether a magnet has a net moment or is an antiferromagnet in 82 of 96, made strong magnets' net moments 14% too large on average, and gave moments to 13 of 22 that have no magnetic order. Its competing phases and elements may have used any of our builds. Put on one zero, their energies agreed within 0.13 meV per atom in nine of ten, but about one magnetic run in fifty ended in another state."}, "notes": ["The moments are spins alone, and a site's is that within a sphere whose radius is about 0.4 of its atom's shortest bond.", "r²SCAN puts the magnetic metals Cr, Fe and Co too low in energy beside many of their compounds, so one that has been made can seem unstable, most of all where that element is among its competing phases.", "Plain r²SCAN's moments in the antiferromagnetic metals that we tested were about right where the measured ones are large, but 1 to 2 μB too high where those are about 2 μB or less. Plain r²SCAN also gives moments, small or large, to many metals that have no magnetic order."], "caution": "Some of these results are doubtful; see the notes after them.", "values": {"magnetic_order": "antiferromagnetic", "kind_of_order_is_decided_in_this_method": false, "net_moment_μB_per_formula_unit": 0.0, "site_moments_μB": {"Co": [0.76, -0.76, 0.7, -0.7], "Ru": [0.05, -0.05, 0.02, -0.02]}, "list_of_orders": [{"order": "the ground state's order (spins opposed in none of the Co–Co pairs at 3.58 Å and 2/3 at 3.97 Å)", "energy_meV_per_magnetic_atom": -3.1}, {"order": "parallel spins", "energy_meV_per_magnetic_atom": 0}, {"order": "spins opposed in all of the Co–Co pairs at 3.58 Å and 2/3 at 3.97 Å (0.5 μB on Co)", "energy_meV_per_magnetic_atom": 19.9}, {"order": "spins opposed in all of the Co–Co pairs at 3.58 Å and 2/3 at 3.97 Å (0.6 μB on Co)", "energy_meV_per_magnetic_atom": 19.9}]}, "structure": {"cell": {"a": 6.658, "c": 3.591}, "sites": [["Sc", "1a", 0, 0, 0], ["Co", "3k", 0.1984, 0.8016, 0.5], ["Ru", "3j", 0.5309, 0.4691, 0], ["P", "1c", "1/3", "2/3", 0], ["P", "3k", 0.817, 0.183, 0.5]], "relaxed_in": "r²SCAN", "starting_structure": "a calculated one, made by putting other elements into a structure from the Materials Project or the Crystallography Open Database and relaxing it with the learned potential PET-OMat"}, "ground_state": {"method": "r²SCAN", "program": "dft", "energy_above_hull_meV_per_atom": 18}, "notes_on_the_results": {"notes": ["By their coarse meshes of k-points, the list's energies can be several meV off.", "The magnetic order is undecided, since the lowest states are too close to rank with confidence. One of them has a net moment of 1.9 μB per formula unit, and the values are for another. Spins are parallel out to 3.59 Å, and opposed in 2/3 of the Co–Co pairs at 3.96 Å and in none at 4.49 Å. The spins form (100) layers 2.3 to 3.4 Å apart, two up and two down.", "This is the lowest state found from ten collinear starts. The list's distances and energies, per Co, are from rougher runs with fewer k-points, on the structure relaxed from parallel spins. With the two compared states relaxed and with the full k-points, this state lies 3.7 meV per Co below parallel spins. The list leaves out the state without moments, which lies at +24."]}}